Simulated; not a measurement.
{"formula": "Ba2Au6SnSi", "space_group": "R-3m", "property": "electric field gradients and quadrupole couplings", "method": {"name": "r²SCAN", "program": "dft", "known_error": "These runs use's own PAW data, which differ from the ground state's."}, "notes": ["The gradients are for atoms at rest. Vzz is the tensor's principal value of largest size. A coupling is the size of eQVzz/h, for the isotope's tabulated quadrupole moment Q (Stone, IAEA, INDC(NDS)-0833, 2021).", "Spin–orbit coupling is left out, which can move the gradients at and beside Au and Sn. In our tests it moved some heavy elements' by next to nothing, and Bi's in Bi₂Se₃ by over half."], "caution": "Some of these results are doubtful; see the notes after them.", "values": {"sites": {"Ba": {"Vzz_1e21_V_per_m2": -2.45, "asymmetry": 0.0, "isotope": "137Ba", "quadrupole_coupling_size_MHz": 14.0, "highest_NQR_line_MHz": 7.0}, "Au": {"Vzz_1e21_V_per_m2": -18.3, "asymmetry": 0.03, "Vzz_axis": "towards a neighbouring Si", "isotope": "197Au", "quadrupole_coupling_size_MHz": 242, "highest_NQR_line_MHz": 121}, "Sn": {"Vzz_1e21_V_per_m2": 1.84, "asymmetry": 0.0}, "Si": {"Vzz_1e21_V_per_m2": 1.66, "asymmetry": 0.0}}}, "structure": {"cell": {"a": 6.793, "c": 18.834}, "sites": [["Ba", "6c", 0, 0, 0.283], ["Au", "18h", 0.1446, 0.8554, 0.114], ["Sn", "3a", 0, 0, 0], ["Si", "3b", 0, 0, 0.5]], "relaxed_in": "r²SCAN", "starting_structure": "a calculated one from the Alexandria database"}, "ground_state": {"method": "r²SCAN", "program": "dft", "energy_above_hull_meV_per_atom": 60, "magnetic_order": "none"}, "notes_on_the_results": {"notes": ["Among the atoms of Au, Vzz lies along 3 different directions.", "By Löwdin's projections in the DFT code, Au's d orbitals hold 9.69 electrons, and dxy + dx²−y² − (dxz + dyz)/2 − dz² is +0.11, with z along the axis of Vzz. These counts move charge from anions to cations, so they compare only between sites with like neighbours, and to about 0.03 electron. A positive imbalance makes Vzz more positive, but uneven p orbitals, which aren't counted, often outweigh it.", "The gradient at Au is less sure than the known error says. Those of linear gold(I) were 11 to 38% too small, and those of square-planar gold(III) up to 1.9 mm/s off, most of all where the measured one is near zero.", "At Ba, Sn and Si, a coarser mesh of k-points may change the gradient by up to a quarter, or by 0.04 × 10²¹ V/m² where it is small."]}, "run_times": {"this_property": ["r²SCAN single point with electric field gradients (10 atoms, 12×12×12 k-mesh): 85 s on 4 vCPUs (Intel Xeon).", "r²SCAN single point with electric field gradients on a coarser k-mesh as a check (10 atoms, 800 k-points): 42 s on 4 vCPUs (Intel Xeon).", "r²SCAN single point (10 atoms, 432 k-points): 42 s on 4 vCPUs (AMD EPYC).", "Together these used 11 vCPU-minutes."]}}